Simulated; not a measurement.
{"formula": "MgIr2Ge2", "space_group": "P4/nmm", "property": "optical response and colour of a metal", "method": {"name": "r²SCAN", "program": "dft", "known_error": "In our tests on 21 metals, its reflectance near 633 nm missed the measured one by 4 percentage points in the median, but by 19 to 28 in copper, TiN and AuAl₂, and in an earlier test by 38 in VN."}, "notes": ["The spectrum is that of independent particles, without local fields or spin–orbit coupling. The free electrons' damping isn't calculated, but taken as 0.1 eV. The transitions between bands are smeared by 0.1 eV, and their lifetimes, which would smooth peaks and dips, are left out.", "A reflectance is a flat surface's at normal incidence, and the colour is that of its mirror reflection in daylight. They and ε are means over polarisations. The film is free-standing and has that mean ε, and the sunlight is AM1.5G. The sphere is far smaller than the wavelength, and a value for a range is a mean over photon energy.", "The lowest plasmon is taken as the first energy at which ε₁ rises through zero with an ε₂ under 2, or under 5 if that zero is sharp. The strongest peak of energy loss can lie far higher. Over 8 eV ε₁ often grazes zero, so the plasmon can be many eV wide, and another zero could have counted. Its energy hasn't been tested against measurement."], "values": {"unscreened_plasma_energy_of_free_electrons_eV": 4.36, "least_unscreened_plasma_energy_over_polarisations_eV": 3.18, "polarisation_of_plasmon_and_onset": "across c", "lowest_plasmon_eV": 19.15, "interband_onset_eV": null, "reflectance_percent": {"450 nm": 55, "550 nm": 53, "633 nm": 54, "650 nm": 55}, "permittivity_at_633_nm": {"ε1": -2.8, "ε2": 21}, "interband_ε2": {"0.5 eV": 39, "0.75 eV": 36, "1 eV": 26, "1.25 eV": 29, "1.5 eV": 28, "2 eV": 20, "3 eV": 11, "5 eV": 6.1}, "plasmonic_quality_−ε1/ε2_at_633_nm": 0.13, "colour_CIELAB": {"L*": 78, "a*": 0, "b*": -1, "C*": 1}, "sunlight_absorbed_by_an_opaque_piece_percent": 42, "daylight_through_a_10_nm_film_percent": 23, "width_of_hyperbolic_range_eV": 0.0, "absorption_of_a_small_sphere_in_water_um2_per_um3": {"400 to 700 nm": 17, "700 to 1350 nm": 5.4}, "mean_interband_ε2_from_800_to_2500_nm": 31}, "structure": {"origin_choice": 2, "cell": {"a": 4.007, "c": 10.575}, "sites": [["Mg", "2c", 0.25, 0.25, 0.2353], ["Ir", "2a", 0.75, 0.25, 0], ["Ir", "2c", 0.25, 0.25, 0.6382], ["Ge", "2b", 0.75, 0.25, 0.5], ["Ge", "2c", 0.25, 0.25, 0.8668]], "relaxed_in": "r²SCAN", "starting_structure": "a calculated one from the Alexandria database"}, "ground_state": {"method": "r²SCAN", "program": "dft", "energy_above_hull_meV_per_atom": 79, "magnetic_order": "none"}, "notes_on_the_results": {"notes": ["The free electrons' plasma energy is 4.36 eV (4.9 across c and 3.2 along c). The plasmon is given for light polarised across c, where the crystal conducts best. That polarisation's ε₁ first rises through zero at 1.21 eV, but with an ε₂ of 21 that is too damped to count as a plasmon. The lowest zero that is sharp, or has little loss, is the plasmon at 19.15 eV.", "Up to 8 eV, the mean ε₂ of the transitions between bands has a local peak of 8.2 at 7.2 eV. For light polarised across c, the ε₂ of the transitions between bands is already over 1 at 0.3 eV, the lowest energy that is looked at, so no onset is given. A clear window, in which it stays under 1 just above the plasmon, is looked for only where the plasmon lies under 5 eV.", "At 633 nm, by axis, ε is −0.27 + 14i across c and −7.9 + 36i along c. Depending on the polarisation, it reflects 48% across c and 66% along c, a contrast of 18 points.", "Between 0.5 and 5 eV, a small sphere of it in water absorbs with its most prominent peak at 4.80 eV, where its cross-section for each volume is 60 μm² per μm³ and ε is −0.37 + 5.9i for the polarisation that absorbs most. The sphere's plasmon needs ε₁ near −3.5 and a small ε₂.", "From 0.46 eV to 1.21 eV, ε₁ is negative for one polarisation and positive for another, and that is the widest of several such stretches. But to count as hyperbolic it has to be larger in size than ε₂ in both, and no such range is 0.05 eV wide. Within that stretch it comes nearest at 1.01 eV, where ε is −9.9 + 21i across c and 19 + 41i along c."]}, "run_times": {"this_property": ["r²SCAN single point with independent-particle optics (10 atoms, 384 k-points, 192-point k-mesh for the optics, 147 bands, k·p interpolation between the k-points): 78 s on 4 vCPUs (Intel Xeon)."]}}